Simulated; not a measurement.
{"formula": "Ba2Ta15O32", "space_group": "R-3", "property": "plasma frequency and Fermi velocity", "method": {"name": "r²SCAN", "program": "The DFT code and BoltzTraP2 26.3.1", "known_error": "In our tests on 28 metals, its plasma frequencies missed the measured ones by 13% in the median and were mostly too high, most of all in the magnets Fe and FeSn, at 1.7 and 2.6 times the measured."}, "notes": ["BoltzTraP2 interpolated the bands from 220 irreducible k-points. The sums over the Fermi surface are at 300 K, without spin–orbit coupling. The plasma frequency is Drude's, unscreened. All electrons are taken to have one mean free path λ, which isn't calculated. Correlations that make electrons heavier are left out."], "values": {"plasma_frequency_eV": 0.59, "rms_fermi_velocity_1e5_m_per_s": 0.79, "resistivity_times_mean_free_path_1e-16_ohm_m2": 120, "lowest_plasma_frequency_eV": 0.58, "highest_plasma_frequency_eV": 0.59, "resistivity_times_mean_free_path_along_best_axis_1e-16_ohm_m2": 120, "resistivity_times_mean_free_path_along_worst_axis_1e-16_ohm_m2": 120}, "structure": {"cell": {"a": 7.8, "c": 35.606}, "sites": [["Ba", "6c", 0, 0, 0.3603], ["Ta", "3a", 0, 0, 0], ["Ta", "6c", 0, 0, 0.1389], ["Ta", "18f", 0.0234, 0.2147, 0.5324], ["Ta", "18f", 0.0695, 0.4743, 0.401], ["O", "6c", 0, 0, 0.2377], ["O", "18f", 0.0105, 0.2147, 0.0317], ["O", "18f", 0.0298, 0.2353, 0.4314], ["O", "18f", 0.0589, 0.2338, 0.293], ["O", "18f", 0.0599, 0.2363, 0.8958], ["O", "18f", 0.0723, 0.2381, 0.1668]], "relaxed_in": "r²SCAN", "starting_structure": "a measured one from the Crystallography Open Database"}, "ground_state": {"method": "r²SCAN", "program": "dft", "energy_above_hull_meV_per_atom": 0, "magnetic_order": "none"}, "notes_on_the_results": {"notes": ["The plasma frequency is 0.59 eV in the ab plane and 0.58 along c, with a root mean square of 0.59.", "The resistivity times λ is 120 × 10⁻¹⁶ Ω m² in the ab plane and 120 along c, with a harmonic mean of 120.", "The remaining notes are on the crystal's structure and ground state.", "The ground state's Fermi level lies less than 0.1 eV above a gap of about 1.4 eV, with 1 electron between them for every 49 atoms."]}, "run_times": {"this_property": ["r²SCAN single point with band energies, 5 runs (49 atoms, 81 k-points): from 40 s (bands at 68 k-points) to 11 min (bands at 320 k-points) on 16 vCPUs, summing to 22 min.", "BoltzTraP2, band interpolation and Boltzmann transport, 3 runs (49 atoms, 5 bands): from 2 s (35 irreducible k-points) to 3 s (220 irreducible k-points) on 4 vCPUs (AMD EPYC), summing to 8 s.", "Together these used 5.8 vCPU-hours."]}}